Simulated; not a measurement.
{"formula": "ZrF4", "space_group": "P2_1/c", "property": "quasiparticle band gap", "method": {"name": "G₀W₀ from r²SCAN, without phonons or spin–orbit coupling, but for the values that name the coupling", "program": "dft", "known_error": "We have no test on such halides, and in our tests on 47 oxides of early transition metals G₀W₀ from r²SCAN was 0.3 eV wider than the measured band gaps on average, and 1.2 above the edges of absorption."}, "notes": ["For the gap with spin–orbit coupling, each band edge is moved as the coupling moves it in r²SCAN.", "Excitons absorb light below this gap: in our calculations on halides by 0.1 eV in a network with a narrow gap, as in PbI₂, and by 0.5 to 2.3 eV where the gap is wide or the complexes are separate, as in NaCl, LiF and Cs₂TiBr₆.", "The DFT code gives the quasiparticle levels, and our own scripts extrapolate them in plane waves and k-points and interpolate them onto a denser mesh of k-points.", "Coordinates of k are in the reciprocal axes of the conventional cell.", "The remaining notes are on the crystal's structure and ground state.", "The measured crystal that matches it was made under high pressure, and may be only metastable at normal pressure."], "caution": "Some of these results are doubtful; see the notes after them.", "values": {"band_gap_eV": 9.62, "gap_type": "indirect, but nearly direct", "valence_top_at": "zone-boundary point k = (0, 0.5, 0.5)", "conduction_bottom_at": "Γ", "least_direct_gap_eV": 9.65, "least_direct_gap_at": "Γ", "numerical_error_eV": 0.11, "quasiparticle_weight_at_valence_top": 0.78, "quasiparticle_weight_at_conduction_bottom": 0.83, "gap_between_the_same_states_in_r²SCAN_eV": 6.31, "gap_between_the_same_states_with_bare_exchange_eV": 19.7, "band_gap_with_spin_orbit_eV": 9.61, "least_direct_gap_with_spin_orbit_eV": 9.65}, "structure": {"cell": {"a": 5.589, "b": 5.602, "c": 7.98, "beta": 105.91}, "sites": [["Zr", "4e", 0.2117, 0.1666, 0.1698], ["F", "4e", 0.0053, 0.0399, 0.7086], ["F", "4e", 0.1414, 0.6578, 0.5213], ["F", "4e", 0.3131, 0.2405, 0.4522], ["F", "4e", 0.4827, 0.0423, 0.7348]], "relaxed_in": "r²SCAN", "starting_structure": "a measured one from the Crystallography Open Database"}, "ground_state": {"method": "r²SCAN", "program": "dft", "energy_above_hull_meV_per_atom": 0, "band_gap_eV": 6.31, "magnetic_order": "none"}, "notes_on_the_results": {"notes": ["Other k-points, in another valley or along a flat band, lie so near an edge in energy that whether the gap is direct is too close to tell. Taken at face value, the valence band is 0.01 eV lower at a point near k = (0.2, 0.26, 0.12) than at the zone-boundary point k = (0, 0.5, 0.5).", "In r²SCAN the valence-band top is at a point near k = (0.24, 0.28, 0.07), where G₀W₀'s band is too near its own top to tell which is higher.", "On 32 k-points, with the screening and the empty bands cut off at 100 eV, G₀W₀'s gap is an unconverged 9.25 eV. Extrapolating the mesh, from 16 and 32 points, changes that by −0.01 eV. Extrapolating the basis, by runs with harder PAW files and cutoffs of up to 260 eV on a coarser mesh, and by a remainder that is fitted to higher cutoffs in small cells, changes it by +0.37 eV. The numerical error is about ±0.11 eV, mostly from the basis.", "Leaving out phonons usually makes so wide a gap wider than the real one, but G₀W₀ itself can fall short here, and the two errors then partly cancel: against measured gaps with the phonons' narrowing removed, G₀W₀ from r²SCAN was 0.3 eV too narrow in MgO and 0.9 in LiF.", "Spin–orbit coupling changes r²SCAN's gap by under 0.02 eV."]}, "run_times": {"this_property": ["G₀W₀@r²SCAN quasiparticle energies with their ground state, 3 runs (20 atoms): from 24 s (16 k-points, 626 bands, 100 eV screening cutoff) to 55 s (32 k-points, 626 bands, 100 eV screening cutoff) on 16 vCPUs (AMD EPYC), summing to 2.0 min.", "G₀W₀@r²SCAN quasiparticle energies with their ground state, 3 runs (20 atoms, 2 k-points): from 8 s (626 bands, 100 eV screening cutoff) to 39 s (1,236 bands, 165 eV screening cutoff) on 4 vCPUs (AMD EPYC), summing to 72 s.", "r²SCAN single point with band energies, 2 runs (20 atoms, 40 k-points): 10 s (bands at 1 k-point) and 15 s (bands at 9 k-points) on 4 vCPUs (AMD EPYC).", "r²SCAN+SOC single point with band energies (20 atoms, 40 k-points, with a search for the band edges over many further k-points): 17 s on 16 vCPUs (AMD EPYC).", "Together these used 42 vCPU-minutes."]}}